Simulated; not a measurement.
{"material": "amorphous SiO₂/largely crystalline HfO₂ with an oxide layer of 75% La and 25% Dy", "family": "dipole layers between amorphous silica and largely crystalline hafnia", "design": {"dopant": "La", "codopant": "Dy", "share": 25}, "added_cations_1e14_per_cm2": {"Dy": 1.81, "La": 5.44}, "method": "Learned potentials made this structure. NEP89 quenched the two films, and PET-MAD relaxed them, and then, with every mass set to 25 u, melted the middle of the stack at 5000 K, held it at 3200 K for 4.5 ps, cooled it to 1400 K in 9 ps and then to 100 K, and relaxed it. r²SCAN in our DFT code at 500 eV (PAW, Γ point, dipole correction) then relaxed it for up to 12 steps, towards 0.12 eV/Å. Atoms tagged 0 stayed where the potentials put them, and those tagged 2 moved as one body. The undoped stacks' and crystalline oxides' values were calculated beforehand in our DFT code, with the same PAW files. A threshold shift is the vacuum step of a blank, which is the same stack with a layer of HfO₂, less this stack's. The learned potential is poor for open 4f shells, so it melted Y in place of Dy, and only the DFT relaxation tells the two apart. There Dy is trivalent, with its 4f electrons held in the core, so their levels are left out of the gap.", "check_against_measurements": "This method missed its check: for six elements, differences between mean shifts were 0.32 V off, where 0.25 was allowed and predicting no change gives 0.44. That supports a large change's direction, and not its size. The other quantities are unchecked. Measured with Dy alone, in other stacks: about −0.25 V from a 1 nm cap, of which an unknown share reached the interface (Van Elshocht et al., Journal of Vacuum Science and Technology B 27, 209, 2009).", "limits": "There is no silicon channel, gate metal or fixed charge, and the layer was put at the interface by hand. The potentials have no explicit long-range electrostatics. PET-MAD's energies favour large dipoles more than r²SCAN's do, so it probably exaggerates differences between layers. The slab's free faces can set its gap. The melt's height is fixed by an assumed volume for each oxide, which the added thickness mostly repeats.", "note": "This is one small glass. Its step scatters from glass to glass by 0.6 to 1.2 V, depending on the layer, so only the mean of many is a prediction. A state's shares are as our DFT code divides it among the atoms, and another division would give other shares.", "caution": "Some of these results are doubtful; see the notes after them.", "zero_of_the_shifts": "The blank only adds HfO₂ to HfO₂, which should shift nothing, yet its vacuum step lies 0.26 ± 0.05 V from that of the stack with no layer, for an unknown cause. So the zero of these shifts is unsure by about that much, and those from the blank were mostly more negative than the measured ones.", "threshold_shift_of_all_cells_V": {"mean": -0.62, "standard_error": 0.06, "cells": 127, "mean_from_the_stack_with_no_layer": -0.359}, "r2SCAN": {"vacuum_step_hafnia_less_silica_eV": -0.65, "slab_gap_eV": 4.189, "highest_filled_state_shares": {"O": 0.95, "Si": 0.0, "Hf": 0.05, "Dy": 0.0, "La": 0.0}, "lowest_empty_state_shares": {"O": 0.5, "Si": 0.06, "Hf": 0.06, "Dy": 0.02, "La": 0.35}, "threshold_shift_V": -1.052, "largest_force_left_eV_per_angstrom": 0.071, "dopants": {"Dy": {"effective_coordination_number": 5.15, "oxygen_bond_angstrom": 2.234, "share_of_its_oxygens_on_Si": 0.45, "share_of_its_oxygens_on_Hf": 0.55}, "La": {"effective_coordination_number": 4.98, "oxygen_bond_angstrom": 2.434, "share_of_its_oxygens_on_Si": 0.46, "share_of_its_oxygens_on_Hf": 0.65}}, "Si_O_Si_bridges": 40, "oxygens_on_one_Si": 16, "O_O_bonds": 0}, "structure_from_the_learned_potentials": {"cell_angstrom": [10.5, 10.5, 29.0], "elements": "O O O O O Si Si Si Si O Si Si O O O O O O O O Si Si O O Si Si O O O O Si O O Si Si O O Si O O Si Si Si Si O Si O O O O O O Si Si O O O Si O O O O O Si O O O O O Si O O Hf O Hf Hf Hf Hf O O O O O O O O O O O Hf O O O O O O O O O O O O O O Hf Hf Hf O O O O O Hf Hf Hf O O O O O Hf Hf Hf Hf Hf Hf O Hf O Hf Hf O O O O O Hf Hf O O Hf O O O O Dy O Dy O O La O O La La La La O O O O La O O", "tags": "01101001111001001110010101100011110000111111101110000111000000000011100122111121112121122122212112121221121221212121121212212222112211112122211211111111111111111111", "positions_angstrom": [[1.5, 6.109, 8.365], [8.56, 0.53, 14.472], [6.32, 7.488, 11.016], [9.453, 1.032, 5.038], [0.906, 6.383, 11.636], [4.208, 8.184, 6.043], [9.647, 2.476, 5.833], [8.641, 4.385, 13.02], [0.284, 7.913, 11.429], [4.437, 9.219, 11.119], [7.041, 3.872, 9.172], [3.072, 6.487, 8.231], [7.533, 4.379, 7.734], [1.593, 3.894, 10.677], [8.498, 3.562, 5.419], [2.8, 2.696, 7.357], [1.932, 1.292, 9.473], [3.124, 3.794, 12.731], [9.446, 8.272, 12.235], [9.347, 2.106, 7.396], [7.524, 4.675, 6.148], [0.386, 4.965, 10.948], [7.769, 8.031, 7.476], [1.776, 1.584, 12.128], [6.704, 9.218, 7.506], [0.072, 6.753, 8.727], [8.737, 0.798, 11.832], [3.265, 4.152, 5.272], [8.193, 6.123, 5.763], [9.105, 8.671, 5.236], [2.625, 2.861, 11.533], [0.779, 7.137, 14.975], [9.059, 0.57, 9.532], [7.503, 1.745, 14.265], [9.963, 10.041, 5.549], [0.976, 9.902, 5.03], [5.645, 8.907, 6.321], [2.952, 1.328, 8.221], [4.005, 2.231, 10.78], [7.668, 7.998, 14.836], [6.41, 5.915, 11.464], [5.053, 8.152, 10.087], [7.981, 1.391, 10.572], [2.231, 7.886, 15.113], [10.007, 5.475, 9.626], [2.338, 2.895, 5.8], [6.408, 0.946, 10.451], [3.945, 6.975, 9.606], [6.694, 5.119, 10.099], [3.351, 7.867, 7.396], [0.69, 3.065, 5.668], [9.98, 10.101, 7.171], [4.397, 5.188, 5.911], [5.125, 1.687, 9.716], [5.859, 8.906, 8.882], [5.05, 5.606, 12.214], [5.934, 4.643, 5.708], [2.359, 10.478, 5.645], [3.961, 5.355, 7.479], [3.424, 9.337, 5.223], [2.252, 0.192, 7.277], [2.692, 1.472, 5.05], [4.458, 0.77, 8.485], [8.807, 7.499, 6.37], [10.143, 7.243, 7.233], [4.354, 6.725, 5.296], [0.052, 8.013, 9.764], [8.087, 2.912, 10.01], [5.725, 2.972, 8.942], [9.003, 0.622, 7.953], [7.481, 0.161, 7.523], [3.329, 1.315, 14.372], [3.954, 5.005, 23.542], [5.104, 3.254, 23.966], [7.566, 8.518, 19.809], [4.928, 1.796, 15.404], [0.249, 6.663, 18.693], [0.277, 5.207, 15.705], [10.354, 3.264, 23.97], [1.291, 10.377, 20.308], [4.173, 3.298, 16.614], [1.685, 3.057, 20.178], [2.662, 3.262, 23.917], [9.522, 6.38, 16.793], [5.425, 5.005, 22.152], [4.792, 0.295, 16.581], [7.942, 2.947, 13.192], [5.424, 8.507, 22.15], [10.351, 10.263, 23.965], [3.42, 5.318, 16.716], [7.909, 10.261, 23.916], [7.951, 8.511, 21.958], [5.425, 1.508, 22.147], [7.041, 3.344, 20.227], [2.66, 10.259, 23.913], [8.9, 10.027, 19.421], [6.317, 8.695, 18.29], [2.704, 1.514, 21.958], [1.432, 5.234, 17.622], [2.702, 8.512, 21.953], [6.12, 0.938, 13.761], [5.101, 10.258, 23.963], [5.099, 6.756, 23.965], [7.612, 5.565, 12.524], [3.641, 5.52, 13.58], [1.29, 10.264, 22.44], [2.738, 1.277, 19.872], [7.953, 5.01, 21.961], [10.35, 6.76, 23.966], [8.97, 7.087, 19.557], [7.908, 6.764, 23.916], [10.271, 0.234, 16.665], [6.543, 3.258, 22.44], [7.95, 1.428, 19.803], [1.293, 3.264, 22.442], [4.85, 5.533, 15.166], [7.147, 5.023, 17.984], [7.954, 1.513, 21.959], [1.846, 9.469, 14.979], [7.911, 3.261, 23.917], [5.381, 0.004, 18.429], [3.952, 8.507, 23.539], [9.202, 8.51, 23.544], [7.952, 5.241, 19.777], [6.539, 6.757, 22.441], [9.206, 5.01, 23.545], [2.658, 6.762, 23.909], [3.957, 1.507, 23.541], [1.547, 6.852, 20.171], [0.57, 3.319, 18.522], [6.541, 10.259, 22.44], [0.174, 8.512, 22.154], [4.51, 1.817, 19.278], [6.538, 6.748, 20.345], [0.401, 8.518, 17.959], [6.832, 1.508, 18.21], [9.206, 1.513, 23.545], [0.176, 10.429, 18.606], [0.176, 1.516, 22.154], [2.703, 5.007, 21.956], [1.288, 6.761, 22.437], [6.587, 10.34, 20.346], [1.692, 1.449, 18.077], [0.174, 5.012, 22.152], [2.19, 4.916, 15.012], [0.501, 0.488, 10.8], [9.842, 4.726, 19.259], [5.555, 3.494, 18.396], [9.727, 1.92, 19.053], [3.739, 9.807, 19.354], [3.756, 7.525, 19.836], [6.849, 2.624, 15.487], [4.301, 5.467, 18.466], [1.34, 1.426, 15.589], [3.249, 9.998, 12.887], [9.713, 8.757, 15.729], [7.534, 9.368, 12.948], [0.209, 3.294, 16.45], [3.118, 7.523, 13.76], [1.318, 9.156, 11.692], [3.001, 7.33, 16.435], [7.238, 5.957, 15.785], [9.877, 4.243, 11.986], [9.145, 4.919, 14.474]]}, "structure_after_r2SCAN": {"cell_angstrom": [10.5, 10.5, 29.0], "elements": "O O O O O Si Si Si Si O Si Si O O O O O O O O Si Si O O Si Si O O O O Si O O Si Si O O Si O O Si Si Si Si O Si O O O O O O Si Si O O O Si O O O O O Si O O O O O Si O O Hf O Hf Hf Hf Hf O O O O O O O O O O O Hf O O O O O O O O O O O O O O Hf Hf Hf O O O O O Hf Hf Hf O O O O O Hf Hf Hf Hf Hf Hf O Hf O Hf Hf O O O O O Hf Hf O O Hf O O O O Dy O Dy O O La O O La La La La O O O O La O O", "tags": "01101001111001001110010101100011110000111111101110000111000000000011100122111121112121122122212112121221121221212121121212212222112211112122211211111111111111111111", "positions_angstrom": [[1.5, 6.109, 8.365], [8.444, 0.484, 14.402], [6.424, 7.466, 10.912], [9.453, 1.032, 5.038], [0.908, 6.394, 11.622], [4.208, 8.184, 6.043], [9.647, 2.476, 5.833], [8.704, 4.329, 12.919], [0.307, 7.937, 11.421], [4.563, 9.177, 11.197], [7.021, 3.85, 9.154], [3.072, 6.487, 8.231], [7.533, 4.379, 7.734], [1.668, 3.938, 10.608], [8.498, 3.562, 5.419], [2.8, 2.696, 7.357], [1.937, 1.29, 9.471], [3.208, 3.885, 12.649], [9.487, 8.317, 12.244], [9.347, 2.106, 7.396], [7.524, 4.675, 6.148], [0.434, 4.967, 10.914], [7.769, 8.031, 7.476], [1.81, 1.652, 12.113], [6.704, 9.218, 7.506], [0.07, 6.754, 8.728], [8.77, 0.807, 11.812], [3.265, 4.152, 5.272], [8.193, 6.123, 5.763], [9.105, 8.671, 5.236], [2.672, 2.914, 11.501], [0.772, 7.212, 14.942], [9.079, 0.593, 9.525], [7.443, 1.739, 14.154], [9.963, 10.041, 5.549], [0.976, 9.902, 5.03], [5.645, 8.907, 6.321], [2.952, 1.328, 8.221], [4.041, 2.238, 10.766], [7.599, 7.959, 14.72], [6.473, 5.914, 11.423], [5.096, 8.139, 10.088], [8.002, 1.408, 10.567], [2.225, 7.96, 15.085], [10.018, 5.464, 9.615], [2.338, 2.895, 5.8], [6.436, 0.948, 10.436], [3.962, 6.988, 9.604], [6.557, 5.068, 10.063], [3.351, 7.867, 7.396], [0.69, 3.065, 5.668], [9.98, 10.101, 7.171], [4.397, 5.188, 5.911], [5.145, 1.672, 9.7], [5.852, 8.926, 8.873], [5.18, 5.734, 12.323], [5.934, 4.643, 5.708], [2.359, 10.478, 5.645], [3.961, 5.355, 7.479], [3.424, 9.337, 5.223], [2.252, 0.192, 7.277], [2.692, 1.472, 5.05], [4.458, 0.77, 8.485], [8.807, 7.499, 6.37], [10.143, 7.243, 7.233], [4.354, 6.725, 5.296], [0.039, 8.011, 9.76], [8.089, 2.933, 10.008], [5.747, 2.916, 8.868], [9.003, 0.622, 7.953], [7.481, 0.161, 7.523], [3.337, 1.436, 14.34], [3.817, 5.071, 23.488], [4.967, 3.32, 23.913], [7.404, 8.582, 19.765], [4.918, 1.881, 15.395], [0.116, 6.724, 18.628], [0.259, 5.259, 15.636], [10.217, 3.33, 23.917], [1.097, 10.45, 20.249], [4.114, 3.35, 16.604], [1.516, 3.121, 20.127], [2.525, 3.328, 23.864], [9.433, 6.396, 16.674], [5.287, 5.072, 22.099], [4.724, 0.348, 16.524], [7.937, 2.92, 13.068], [5.286, 8.573, 22.097], [10.213, 10.329, 23.912], [3.345, 5.384, 16.698], [7.772, 10.327, 23.862], [7.814, 8.577, 21.905], [5.288, 1.575, 22.094], [6.905, 3.411, 20.193], [2.522, 10.325, 23.86], [8.706, 10.084, 19.249], [6.036, 8.731, 18.35], [2.566, 1.58, 21.905], [1.339, 5.32, 17.554], [2.564, 8.579, 21.9], [6.038, 0.968, 13.673], [4.964, 10.324, 23.91], [4.962, 6.822, 23.912], [7.753, 5.529, 12.351], [3.67, 5.592, 13.573], [1.152, 10.33, 22.387], [2.563, 1.33, 19.834], [7.815, 5.076, 21.907], [10.213, 6.826, 23.913], [8.806, 7.164, 19.436], [7.77, 6.83, 23.863], [10.212, 0.28, 16.561], [6.406, 3.324, 22.387], [7.802, 1.5, 19.735], [1.156, 3.33, 22.389], [4.82, 5.575, 15.192], [6.998, 5.057, 17.945], [7.817, 1.579, 21.906], [1.886, 9.547, 14.928], [7.774, 3.327, 23.864], [5.214, 0.091, 18.412], [3.815, 8.573, 23.485], [9.065, 8.577, 23.49], [7.822, 5.312, 19.721], [6.402, 6.824, 22.388], [9.068, 5.076, 23.491], [2.521, 6.829, 23.856], [3.82, 1.573, 23.488], [1.391, 6.929, 20.106], [0.421, 3.374, 18.47], [6.403, 10.325, 22.387], [0.036, 8.579, 22.1], [4.351, 1.87, 19.288], [6.409, 6.796, 20.299], [0.253, 8.571, 17.88], [6.658, 1.616, 18.168], [9.069, 1.579, 23.492], [0.02, 10.482, 18.518], [0.038, 1.582, 22.101], [2.566, 5.074, 21.903], [1.15, 6.828, 22.384], [6.448, 10.428, 20.296], [1.565, 1.515, 18.029], [0.036, 5.078, 22.098], [2.18, 4.974, 14.956], [0.512, 0.52, 10.842], [9.704, 4.804, 19.179], [5.365, 3.591, 18.474], [9.576, 1.978, 18.969], [3.541, 9.898, 19.28], [3.631, 7.617, 19.764], [6.845, 2.678, 15.358], [4.127, 5.513, 18.488], [1.354, 1.484, 15.597], [3.304, 10.08, 12.898], [9.633, 8.794, 15.617], [7.466, 9.334, 12.859], [0.17, 3.358, 16.393], [3.14, 7.586, 13.754], [1.366, 9.174, 11.651], [2.966, 7.401, 16.422], [7.226, 5.852, 15.699], [9.983, 4.149, 11.941], [9.183, 4.86, 14.374]]}, "notes_on_the_results": {"known_limit": "Where our DFT code holds a lanthanide's 4f shell in the core, it uses pslibrary's PAW files with an added f projector. That projector was set by agreement with VASP, so a repeat in VASP isn't wholly independent. "}, "run_times": ["melt and quench of 2 cells with the learned potential PET-MAD, 64 runs (164 atoms): 2,838 to 6,521 s each on 4 vCPUs (AMD EPYC, Intel Xeon).", "r²SCAN relaxation in our DFT code, 127 runs (164 atoms): 148 to 838 s each on 16 vCPUs (AMD EPYC, Intel Xeon).", "HSE06 single point in our DFT code, 4 runs (164 atoms): 502 to 893 s each on 16 vCPUs (AMD EPYC, Intel Xeon)."]}